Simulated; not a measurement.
{"formula": "Cs2GaSb2", "space_group": "Pnma", "property": "orbital make-up of the electronic states", "method": {"name": "r²SCAN+rVV10, with Löwdin's projections of the states", "program": "our DFT code", "known_error": "In our tests on 61 crystals, our DFT code and VASP agreed within 0.05 eV on a centre and 1 point on a share nine times in ten, but another choice of orbitals often changes a share by 10 to 60% of itself, and typically moves a centre by 0.1 eV, or by 0.3 for an early metal's d and 0.7 for a metal's p."}, "notes": ["Our DFT code projects the states on free atoms' orbitals, made orthogonal by Löwdin's method, and our own script averages over energy, so counts and shares are approximate.", "A shell's centre is the mean energy of the middle 80% of its filled states, over all its element's atoms, and its marks are the means around their 10% and 90% points. Its count includes its share of the bonds, so a formally empty shell has one too.", "Energies are from the valence-band top, and states are counted down to −17 eV. A shell may have gaps between its marks, so its centre is a mean and needn't be a level. Weight in a distant band can pull a mark far out, and the centre too.", "The shares of the highest filled and the lowest empty state are means over any states that are degenerate with them. Those within 0.3 eV can differ, since a flatter band nearby can outweigh that state.", "The rest of the states lies in shells that aren't named, such as most elements' outer s, or in no orbital, as between the atoms. Most metals' empty p shells aren't projected on, so their neighbours' counts and shares take in part of that weight.", "The empty d shell of Cs isn't projected on, so the other atoms' shares take in part of that weight.", "These states are calculated without spin–orbit coupling, which would split Cs 5p and Sb 5p.", "The remaining notes are on the crystal's structure and ground state.", "Without spin–orbit coupling, a narrow gap in r²SCAN+rVV10 of a compound of Sb, Te, Hg or Tl can be too wide as well as too narrow."], "values": {"filled_shells": {"Cs 5p": {"electrons_per_atom": 6.0, "centre_eV": -9.27, "lower_mark_eV": -9.7, "upper_mark_eV": -8.8}, "Ga 4s": {"electrons_per_atom": 1.2, "centre_eV": -6.28, "lower_mark_eV": -10.1, "upper_mark_eV": -3.8}, "Ga 4p": {"electrons_per_atom": 2.1, "centre_eV": null, "lower_mark_eV": null, "upper_mark_eV": -0.7}, "Sb 5s": {"electrons_per_atom": 1.6, "centre_eV": -8.37, "lower_mark_eV": -10.2, "upper_mark_eV": -4.3}, "Sb 5p": {"electrons_per_atom": 3.9, "centre_eV": -1.46, "lower_mark_eV": -4.7, "upper_mark_eV": -0.4}}, "shares_within_0.3_eV_of_the_valence_band_top_percent": {"Sb 5p": 87, "Ga 4p": 4, "the rest": 8}, "shares_within_0.3_eV_of_the_conduction_band_bottom_percent": {"Ga 4p": 45, "Sb 5p": 30, "Sb 5s": 3, "the rest": 22}, "shares_of_the_highest_filled_state_percent": {"Sb 5p": 93, "Ga 4p": 2, "the rest": 5}, "shares_of_the_lowest_empty_state_percent": {"Ga 4p": 68, "Sb 5p": 11, "the rest": 21}}, "structure": {"cell": {"a": 18.035, "b": 11.115, "c": 8.343}, "sites": [["Cs", "8d", 0.1304, 0.0323, 0.1223], ["Cs", "8d", 0.138, 0.056, 0.6301], ["Ga", "4c", 0.4206, 0.25, 0.3607], ["Ga", "4c", 0.4219, 0.25, 0.8914], ["Sb", "4c", 0.0122, 0.25, 0.3723], ["Sb", "4c", 0.2804, 0.25, 0.3], ["Sb", "4c", 0.2815, 0.25, 0.952], ["Sb", "4c", 0.4961, 0.25, 0.6248]], "relaxed_in": "r²SCAN+rVV10", "starting_structure": "a measured one from the Crystallography Open Database"}, "ground_state": {"method": "r²SCAN+rVV10", "program": "our DFT code", "energy_above_hull_meV_per_atom": 0, "magnetic_order": "none"}, "notes_on_the_results": {"notes": ["Part of Ga 4p lies far down, among the s bands, which pull its lower mark down to −9.1 eV, and can pull its centre too, which comes out at −3.11 eV, so neither is given as a value.", "The highest energy at which Cs 5p holds most of the states is −8.79 eV, with no empty range between that and the next filled states."]}, "run_times": {"this_property": ["Our DFT code, r²SCAN+rVV10 single point with density of states (40 atoms, 3×3×3 k-mesh, 105-point k-mesh for the density of states): 6.5 min on 16 vCPUs (Intel Xeon)."]}}